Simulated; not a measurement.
{"formula": "FeAl3Si2", "space_group": "Pbcn", "property": "shifts of the vibrations at Γ with pressure", "method": {"name": "harmonic modes at Γ, from force constants by perturbation theory in r²SCAN, in cells with 2% less and more volume, with the shape and atoms relaxed", "program": "The DFT code, with our own scripts for the modes and their slopes", "known_error": "In our only test on a metal, Sb, the slope was nearly twice the measured one, while in 14 insulators without moments, half of 62 measured slopes, all under 10 cm⁻¹ per GPa, were met within 0.4."}, "notes": ["A Grüneisen parameter is −d ln ν/d ln V, and a slope is that times the frequency over the bulk modulus, both at zero pressure and 0 K.", "In our tests, two codes' Grüneisen parameters differed by up to 0.15 for lines above 170 cm⁻¹, and mostly by up to 0.4 for those from 90 to 150, and none under 90 was compared. For a line near 90 cm⁻¹ that pressure softens fast, they were −5.9 and −4.4.", "The k-points can move a metal's low modes far: in our tests a denser mesh raised one by half in one metal, and made a large imaginary one real in another.", "The remaining notes are on the crystal's structure and ground state.", "r²SCAN puts the magnetic metals Cr, Fe and Co too low in energy beside many of their compounds, so one that has been made can seem unstable, most of all where that element is among its competing phases."], "caution": "Some of these results are doubtful; see the notes after them.", "values": {"highest_mode_slope_cm-1_per_GPa": 5.1, "highest_mode_gruneisen_parameter": 1.31, "least_gruneisen_parameter_of_modes_from_50_cm-1": 0.5, "modes": [{"frequency_cm-1": 110, "symmetry": "Ag", "allowed_in": "Raman", "gruneisen_parameter": 0.5, "slope_cm-1_per_GPa": 0.4, "kinetic_energy_and_motion": "Al 44%, Si 34%, Fe 23%"}, {"frequency_cm-1": 113, "symmetry": "B1g", "allowed_in": "Raman", "gruneisen_parameter": 0.7, "slope_cm-1_per_GPa": 0.7, "kinetic_energy_and_motion": "Si 40%, Al 36%, Fe 24%"}, {"frequency_cm-1": 115, "symmetry": "Au", "allowed_in": "neither Raman nor infrared", "gruneisen_parameter": 1.4, "slope_cm-1_per_GPa": 1.2, "kinetic_energy_and_motion": "Al 72%, Si 26%"}, {"frequency_cm-1": 118, "symmetry": "B1u", "allowed_in": "infrared", "gruneisen_parameter": 1.0, "slope_cm-1_per_GPa": 0.9, "kinetic_energy_and_motion": "Al 77%, Si 21%"}, {"frequency_cm-1": 136, "symmetry": "Au", "allowed_in": "neither Raman nor infrared", "gruneisen_parameter": 4.0, "slope_cm-1_per_GPa": 4.3, "kinetic_energy_and_motion": "Al 66%, Si 34%"}, {"frequency_cm-1": 140, "symmetry": "B2u", "allowed_in": "infrared", "gruneisen_parameter": 2.3, "slope_cm-1_per_GPa": 2.5, "kinetic_energy_and_motion": "Al 69%, Si 28%"}, {"frequency_cm-1": 150, "symmetry": "B3u", "allowed_in": "infrared", "gruneisen_parameter": 2.3, "slope_cm-1_per_GPa": 2.7, "kinetic_energy_and_motion": "Al 72%, Si 24%"}, {"frequency_cm-1": 167, "symmetry": "B1u", "allowed_in": "infrared", "gruneisen_parameter": 1.4, "slope_cm-1_per_GPa": 1.8, "kinetic_energy_and_motion": "Al 78%, Si 21%"}, {"frequency_cm-1": 169, "symmetry": "B3u", "allowed_in": "infrared", "gruneisen_parameter": 1.4, "slope_cm-1_per_GPa": 1.8, "kinetic_energy_and_motion": "Al 91%"}, {"frequency_cm-1": 175, "symmetry": "B2u", "allowed_in": "infrared", "gruneisen_parameter": 1.35, "slope_cm-1_per_GPa": 1.9, "kinetic_energy_and_motion": "Al 74%, Si 25%"}, {"frequency_cm-1": 176, "symmetry": "B3g", "allowed_in": "Raman", "gruneisen_parameter": 1.79, "slope_cm-1_per_GPa": 2.5, "kinetic_energy_and_motion": "Si 85%"}, {"frequency_cm-1": 182, "symmetry": "Au", "allowed_in": "neither Raman nor infrared", "gruneisen_parameter": 1.67, "slope_cm-1_per_GPa": 2.4, "kinetic_energy_and_motion": "Al 73%, Si 27%"}, {"frequency_cm-1": 195, "symmetry": "B1g", "allowed_in": "Raman", "gruneisen_parameter": 1.19, "slope_cm-1_per_GPa": 1.9, "kinetic_energy_and_motion": "Si 50%, Al 31%, Fe 19%"}, {"frequency_cm-1": 198, "symmetry": "B3u", "allowed_in": "infrared", "gruneisen_parameter": 1.61, "slope_cm-1_per_GPa": 2.5, "kinetic_energy_and_motion": "Al 47%, Fe 41%"}, {"frequency_cm-1": 200, "symmetry": "B2g", "allowed_in": "Raman", "gruneisen_parameter": 2.36, "slope_cm-1_per_GPa": 3.8, "kinetic_energy_and_motion": "Al 52%, Si 48%"}, {"frequency_cm-1": 202, "symmetry": "Ag", "allowed_in": "Raman", "gruneisen_parameter": 1.25, "slope_cm-1_per_GPa": 2.0, "kinetic_energy_and_motion": "Al 49%, Si 29%, Fe 22%"}, {"frequency_cm-1": 215, "symmetry": "B3u", "allowed_in": "infrared", "gruneisen_parameter": 1.58, "slope_cm-1_per_GPa": 2.7, "kinetic_energy_and_motion": "Si 61%, Al 35%"}, {"frequency_cm-1": 216, "symmetry": "B2g", "allowed_in": "Raman", "gruneisen_parameter": 1.37, "slope_cm-1_per_GPa": 2.4, "kinetic_energy_and_motion": "Si 52%, Al 36%"}, {"frequency_cm-1": 219, "symmetry": "B3g", "allowed_in": "Raman", "gruneisen_parameter": 1.99, "slope_cm-1_per_GPa": 3.5, "kinetic_energy_and_motion": "Al 59%, Si 25%, Fe 16%"}, {"frequency_cm-1": 230, "symmetry": "B1g", "allowed_in": "Raman", "gruneisen_parameter": 2.24, "slope_cm-1_per_GPa": 4.1, "kinetic_energy_and_motion": "Al 60%, Si 34%; stretches Al–Si"}, {"frequency_cm-1": 237, "symmetry": "B2u", "allowed_in": "infrared", "gruneisen_parameter": 1.54, "slope_cm-1_per_GPa": 2.9, "kinetic_energy_and_motion": "Al 45%, Fe 40%"}, {"frequency_cm-1": 240, "symmetry": "B3u", "allowed_in": "infrared", "gruneisen_parameter": 1.22, "slope_cm-1_per_GPa": 2.3, "kinetic_energy_and_motion": "Fe 46%, Al 35%, Si 19%"}, {"frequency_cm-1": 242, "symmetry": "B1u", "allowed_in": "infrared", "gruneisen_parameter": 1.74, "slope_cm-1_per_GPa": 3.4, "kinetic_energy_and_motion": "Al 70%, Si 25%"}, {"frequency_cm-1": 246, "symmetry": "B3g", "allowed_in": "Raman", "gruneisen_parameter": 1.81, "slope_cm-1_per_GPa": 3.6, "kinetic_energy_and_motion": "Al 87%; stretches Al–Si"}, {"frequency_cm-1": 255, "symmetry": "Ag", "allowed_in": "Raman", "gruneisen_parameter": 1.07, "slope_cm-1_per_GPa": 2.2, "kinetic_energy_and_motion": "Si 50%, Fe 28%, Al 22%"}, {"frequency_cm-1": 258, "symmetry": "B3g", "allowed_in": "Raman", "gruneisen_parameter": 1.31, "slope_cm-1_per_GPa": 2.7, "kinetic_energy_and_motion": "Fe 80%, Si 16%"}, {"frequency_cm-1": 258, "symmetry": "B2g", "allowed_in": "Raman", "gruneisen_parameter": 1.47, "slope_cm-1_per_GPa": 3.0, "kinetic_energy_and_motion": "Fe 78%"}, {"frequency_cm-1": 259, "symmetry": "B1u", "allowed_in": "infrared", "gruneisen_parameter": 1.28, "slope_cm-1_per_GPa": 2.6, "kinetic_energy_and_motion": "Si 43%, Al 36%, Fe 22%"}, {"frequency_cm-1": 259, "symmetry": "B1g", "allowed_in": "Raman", "gruneisen_parameter": 1.16, "slope_cm-1_per_GPa": 2.4, "kinetic_energy_and_motion": "Fe 55%, Al 24%, Si 21%"}, {"frequency_cm-1": 266, "symmetry": "B3g", "allowed_in": "Raman", "gruneisen_parameter": 1.84, "slope_cm-1_per_GPa": 3.9, "kinetic_energy_and_motion": "Al 62%, Si 33%"}, {"frequency_cm-1": 269, "symmetry": "B1g", "allowed_in": "Raman", "gruneisen_parameter": 1.02, "slope_cm-1_per_GPa": 2.2, "kinetic_energy_and_motion": "Al 37%, Fe 34%, Si 29%"}, {"frequency_cm-1": 271, "symmetry": "B1u", "allowed_in": "infrared", "gruneisen_parameter": 1.55, "slope_cm-1_per_GPa": 3.4, "kinetic_energy_and_motion": "Fe 71%, Si 17%"}, {"frequency_cm-1": 272, "symmetry": "Au", "allowed_in": "neither Raman nor infrared", "gruneisen_parameter": 1.57, "slope_cm-1_per_GPa": 3.4, "kinetic_energy_and_motion": "Fe 90%"}, {"frequency_cm-1": 276, "symmetry": "B1u", "allowed_in": "infrared", "gruneisen_parameter": 1.93, "slope_cm-1_per_GPa": 4.2, "kinetic_energy_and_motion": "Si 53%, Al 30%, Fe 17%; stretches Fe–Si and Al–Si"}, {"frequency_cm-1": 287, "symmetry": "B2g", "allowed_in": "Raman", "gruneisen_parameter": 1.24, "slope_cm-1_per_GPa": 2.8, "kinetic_energy_and_motion": "Al 51%, Si 49%"}, {"frequency_cm-1": 289, "symmetry": "B3g", "allowed_in": "Raman", "gruneisen_parameter": 1.31, "slope_cm-1_per_GPa": 3.0, "kinetic_energy_and_motion": "Si 62%, Al 36%"}, {"frequency_cm-1": 289, "symmetry": "Au", "allowed_in": "neither Raman nor infrared", "gruneisen_parameter": 1.3, "slope_cm-1_per_GPa": 3.0, "kinetic_energy_and_motion": "Al 53%, Si 44%; stretches Al–Si"}, {"frequency_cm-1": 292, "symmetry": "B2u", "allowed_in": "infrared", "gruneisen_parameter": 1.83, "slope_cm-1_per_GPa": 4.3, "kinetic_energy_and_motion": "Si 48%, Al 45%"}, {"frequency_cm-1": 297, "symmetry": "Au", "allowed_in": "neither Raman nor infrared", "gruneisen_parameter": 1.28, "slope_cm-1_per_GPa": 3.0, "kinetic_energy_and_motion": "Al 76%, Si 24%"}, {"frequency_cm-1": 301, "symmetry": "B3u", "allowed_in": "infrared", "gruneisen_parameter": 1.31, "slope_cm-1_per_GPa": 3.1, "kinetic_energy_and_motion": "Fe 41%, Si 38%, Al 21%"}, {"frequency_cm-1": 306, "symmetry": "B1g", "allowed_in": "Raman", "gruneisen_parameter": 1.65, "slope_cm-1_per_GPa": 4.0, "kinetic_energy_and_motion": "Al 52%, Fe 39%"}, {"frequency_cm-1": 307, "symmetry": "B1u", "allowed_in": "infrared", "gruneisen_parameter": 1.29, "slope_cm-1_per_GPa": 3.2, "kinetic_energy_and_motion": "Al 43%, Si 31%, Fe 26%"}, {"frequency_cm-1": 312, "symmetry": "Ag", "allowed_in": "Raman", "gruneisen_parameter": 1.62, "slope_cm-1_per_GPa": 4.0, "kinetic_energy_and_motion": "Si 56%, Al 38%; stretches Fe–Si and Al–Si"}, {"frequency_cm-1": 324, "symmetry": "B2g", "allowed_in": "Raman", "gruneisen_parameter": 1.54, "slope_cm-1_per_GPa": 4.0, "kinetic_energy_and_motion": "Si 68%, Al 24%"}, {"frequency_cm-1": 327, "symmetry": "B2u", "allowed_in": "infrared", "gruneisen_parameter": 1.56, "slope_cm-1_per_GPa": 4.0, "kinetic_energy_and_motion": "Si 57%, Al 43%; stretches Al–Si"}, {"frequency_cm-1": 329, "symmetry": "Ag", "allowed_in": "Raman", "gruneisen_parameter": 1.83, "slope_cm-1_per_GPa": 4.8, "kinetic_energy_and_motion": "Si 47%, Al 35%, Fe 18%; stretches Fe–Si and Al–Si"}, {"frequency_cm-1": 330, "symmetry": "Au", "allowed_in": "neither Raman nor infrared", "gruneisen_parameter": 1.66, "slope_cm-1_per_GPa": 4.4, "kinetic_energy_and_motion": "Si 51%, Al 48%; stretches Al–Si"}, {"frequency_cm-1": 333, "symmetry": "B3g", "allowed_in": "Raman", "gruneisen_parameter": 1.22, "slope_cm-1_per_GPa": 3.2, "kinetic_energy_and_motion": "Al 44%, Fe 28%, Si 28%"}, {"frequency_cm-1": 334, "symmetry": "B2u", "allowed_in": "infrared", "gruneisen_parameter": 1.32, "slope_cm-1_per_GPa": 3.5, "kinetic_energy_and_motion": "Si 53%, Al 45%; stretches Al–Si"}, {"frequency_cm-1": 339, "symmetry": "B1g", "allowed_in": "Raman", "gruneisen_parameter": 1.96, "slope_cm-1_per_GPa": 5.3, "kinetic_energy_and_motion": "Si 58%, Al 21%, Fe 20%; stretches Fe–Si and Al–Si"}, {"frequency_cm-1": 339, "symmetry": "B3u", "allowed_in": "infrared", "gruneisen_parameter": 1.54, "slope_cm-1_per_GPa": 4.2, "kinetic_energy_and_motion": "Al 78%, Si 16%; stretches Al–Si"}, {"frequency_cm-1": 344, "symmetry": "Au", "allowed_in": "neither Raman nor infrared", "gruneisen_parameter": 1.68, "slope_cm-1_per_GPa": 4.6, "kinetic_energy_and_motion": "Al 56%, Si 41%; stretches Al–Si"}, {"frequency_cm-1": 345, "symmetry": "B2u", "allowed_in": "infrared", "gruneisen_parameter": 1.83, "slope_cm-1_per_GPa": 5.0, "kinetic_energy_and_motion": "Al 54%, Si 32%; stretches Al–Si and Fe–Si"}, {"frequency_cm-1": 346, "symmetry": "B1u", "allowed_in": "infrared", "gruneisen_parameter": 1.77, "slope_cm-1_per_GPa": 4.9, "kinetic_energy_and_motion": "Al 84%; stretches Al–Si"}, {"frequency_cm-1": 353, "symmetry": "Ag", "allowed_in": "Raman", "gruneisen_parameter": 1.38, "slope_cm-1_per_GPa": 3.9, "kinetic_energy_and_motion": "Al 70%, Si 27%; stretches Al–Si"}, {"frequency_cm-1": 354, "symmetry": "B2g", "allowed_in": "Raman", "gruneisen_parameter": 1.32, "slope_cm-1_per_GPa": 3.7, "kinetic_energy_and_motion": "Al 53%, Si 47%"}, {"frequency_cm-1": 355, "symmetry": "B3u", "allowed_in": "infrared", "gruneisen_parameter": 1.55, "slope_cm-1_per_GPa": 4.4, "kinetic_energy_and_motion": "Si 54%, Al 44%; stretches Al–Si"}, {"frequency_cm-1": 358, "symmetry": "B3g", "allowed_in": "Raman", "gruneisen_parameter": 1.54, "slope_cm-1_per_GPa": 4.4, "kinetic_energy_and_motion": "Fe 55%, Si 41%; stretches Fe–Si and Al–Si"}, {"frequency_cm-1": 368, "symmetry": "B1u", "allowed_in": "infrared", "gruneisen_parameter": 1.77, "slope_cm-1_per_GPa": 5.2, "kinetic_energy_and_motion": "Si 48%, Al 47%; stretches Al–Si"}, {"frequency_cm-1": 369, "symmetry": "B2g", "allowed_in": "Raman", "gruneisen_parameter": 1.28, "slope_cm-1_per_GPa": 3.8, "kinetic_energy_and_motion": "Al 69%, Si 30%; stretches Al–Si"}, {"frequency_cm-1": 374, "symmetry": "B3u", "allowed_in": "infrared", "gruneisen_parameter": 1.94, "slope_cm-1_per_GPa": 5.8, "kinetic_energy_and_motion": "Al 54%, Si 35%; stretches Al–Si"}, {"frequency_cm-1": 376, "symmetry": "B2u", "allowed_in": "infrared", "gruneisen_parameter": 1.47, "slope_cm-1_per_GPa": 4.4, "kinetic_energy_and_motion": "Al 87%"}, {"frequency_cm-1": 379, "symmetry": "Au", "allowed_in": "neither Raman nor infrared", "gruneisen_parameter": 1.6, "slope_cm-1_per_GPa": 4.8, "kinetic_energy_and_motion": "Al 68%, Si 31%; stretches Al–Si"}, {"frequency_cm-1": 379, "symmetry": "B1g", "allowed_in": "Raman", "gruneisen_parameter": 1.39, "slope_cm-1_per_GPa": 4.2, "kinetic_energy_and_motion": "Si 60%, Al 38%; stretches Al–Si"}, {"frequency_cm-1": 397, "symmetry": "Ag", "allowed_in": "Raman", "gruneisen_parameter": 1.33, "slope_cm-1_per_GPa": 4.2, "kinetic_energy_and_motion": "Si 58%, Al 42%; stretches Al–Si"}, {"frequency_cm-1": 431, "symmetry": "B2u", "allowed_in": "infrared", "gruneisen_parameter": 1.51, "slope_cm-1_per_GPa": 5.2, "kinetic_energy_and_motion": "Al 96%"}, {"frequency_cm-1": 451, "symmetry": "B1u", "allowed_in": "infrared", "gruneisen_parameter": 1.56, "slope_cm-1_per_GPa": 5.6, "kinetic_energy_and_motion": "Al 80%, Fe 19%"}, {"frequency_cm-1": 464, "symmetry": "B3u", "allowed_in": "infrared", "gruneisen_parameter": 1.6, "slope_cm-1_per_GPa": 5.9, "kinetic_energy_and_motion": "Al 80%, Fe 16%"}, {"frequency_cm-1": 490, "symmetry": "Au", "allowed_in": "neither Raman nor infrared", "gruneisen_parameter": 1.31, "slope_cm-1_per_GPa": 5.1, "kinetic_energy_and_motion": "Al 83%, Si 17%"}], "bulk_modulus_GPa": 125, "percent_change_of_axes_for_1_percent_of_volume": {"a": 0.34, "b": 0.34, "c": 0.32}}, "structure": {"cell": {"a": 6.022, "b": 6.025, "c": 9.408}, "sites": [["Fe", "4c", 0, 0.0118, 0.25], ["Al", "4a", 0, 0, 0], ["Al", "8d", 0.1397, 0.3675, 0.1366], ["Si", "8d", 0.1636, 0.3275, 0.8451]], "relaxed_in": "r²SCAN", "starting_structure": "a calculated one from the Materials Project"}, "ground_state": {"method": "r²SCAN", "program": "dft", "energy_above_hull_meV_per_atom": 16, "magnetic_order": "none"}, "notes_on_the_results": {"notes": ["If it's really a metal, free electrons largely hide the infrared lines.", "A separate calculation of its harmonic spectrum, by frozen waves, found no imaginary mode at its own wavevectors."]}, "run_times": {"this_property": ["r²SCAN relaxation in a fixed cell, 6 runs (24 atoms, 280 k-points): from 23 s (2 steps) to 44 s (4 steps) on 16 vCPUs (AMD EPYC), summing to 3.2 min.", "r²SCAN DFPT Γ-point phonons with their ground state, 3 runs (24 atoms, 280 k-points): 38 to 53 min each on 16 vCPUs (AMD EPYC), summing to 2.2 h.", "Together these used 36 vCPU-hours."]}}